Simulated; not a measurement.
{"series": "Exchange of OMe in Ti(OMe)4 with a co-reactant, in the gas", "what_changes": "the co-reactant", "about": "These values are gathered from the members' own records, and the series may have further members that aren't given here. A pair of members is compared in the methods that have both. The methods disagree on it if two put it in opposite orders, each by more than any stated margin, and it's otherwise too close to tell if one is within that margin. Signs are counted likewise. A percentage is null where the mean size is within the margin. Agreement between methods doesn't show that they're right.", "quantities": [{"quantity": "the reaction's enthalpy at 298 K, in kJ/mol", "methods_and_checks": ["Single points, in Gaussian bases, on PBE0-D3(BJ) structures, with shared vibrational and spin–orbit terms. CCSD(T) is in a triple-zeta basis, with MP2's correction to quadruple zeta. A member may never have been made. The check that follows covers only the members that are marked as within it. On 30 measured exchange enthalpies (nearly all the mean, per ligand, of replacing all of a centre's halides, methyls or hydrides with HF or water), ωB97M-V is off by a mean of 5 kJ/mol (11%), and passes the marks that were set beforehand."], "members": [{"member": "H2, which leaves H on the centre and gives H–OMe", "ωB97M-V": 129.2, "PBE0-D3(BJ)": 132.7, "r²SCAN-D4": 150.2, "ωB97M(2)": 136.7, "CCSD(T)": 137.7}, {"member": "SiH4, which leaves H on the centre and gives SiH3–OMe", "ωB97M-V": 55.8, "PBE0-D3(BJ)": 67.2, "r²SCAN-D4": 74.1, "ωB97M(2)": 63.2, "CCSD(T)": 62.0}, {"member": "HF, which leaves F on the centre and gives H–OMe", "ωB97M-V": -49.2, "PBE0-D3(BJ)": -46.1, "r²SCAN-D4": -49.4, "ωB97M(2)": -46.3, "CCSD(T)": -39.6}, {"member": "NH3, which leaves NH2 on the centre and gives H–OMe", "ωB97M-V": 64.4, "PBE0-D3(BJ)": 65.1, "r²SCAN-D4": 70.5, "ωB97M(2)": 68.1, "CCSD(T)": 65.8}, {"member": "H2O, which leaves OH on the centre and gives H–OMe", "ωB97M-V": 8.9, "PBE0-D3(BJ)": 11.2, "r²SCAN-D4": 11.6, "ωB97M(2)": 11.7, "CCSD(T)": 13.1}, {"member": "H2S, which leaves SH on the centre and gives H–OMe", "ωB97M-V": 32.0, "PBE0-D3(BJ)": 25.3, "r²SCAN-D4": 30.8, "ωB97M(2)": 28.0, "CCSD(T)": 30.6}], "agreement": {"margin": 4.0, "all methods": {"on_each_member's_sign": {"agree": 6, "disagree": 0}, "on_each_pair's_order": {"agree": 14, "disagree": 0, "too_close_to_tell": 1}}, "PBE0-D3(BJ) against ωB97M-V": {"on_each_member's_sign": {"agree": 6, "disagree": 0}, "on_each_pair's_order": {"agree": 14, "disagree": 0, "too_close_to_tell": 1}, "mean_difference": 2.38, "mean_absolute_difference_as_percent_of_the_mean_size": 8.2, "mean_absolute_difference_in_changes_between_members_as_percent_of_their_mean_size": 9.2}, "r²SCAN-D4 against ωB97M-V": {"on_each_member's_sign": {"agree": 6, "disagree": 0}, "on_each_pair's_order": {"agree": 14, "disagree": 0, "too_close_to_tell": 1}, "mean_difference": 7.78, "mean_absolute_difference_as_percent_of_the_mean_size": 14.6, "mean_absolute_difference_in_changes_between_members_as_percent_of_their_mean_size": 15.7}, "ωB97M(2) against ωB97M-V": {"on_each_member's_sign": {"agree": 6, "disagree": 0}, "on_each_pair's_order": {"agree": 15, "disagree": 0}, "mean_difference": 3.38, "mean_absolute_difference_as_percent_of_the_mean_size": 8.3, "mean_absolute_difference_in_changes_between_members_as_percent_of_their_mean_size": 6.7}, "CCSD(T) against ωB97M-V": {"on_each_member's_sign": {"agree": 6, "disagree": 0}, "on_each_pair's_order": {"agree": 14, "disagree": 0, "too_close_to_tell": 1}, "mean_difference": 4.75, "mean_absolute_difference_as_percent_of_the_mean_size": 9.2, "mean_absolute_difference_in_changes_between_members_as_percent_of_their_mean_size": 7.2}}}, {"quantity": "the saddle point's enthalpy over the separate reactants at 298 K, in kJ/mol", "methods_and_checks": ["Single points, in Gaussian bases, on PBE0-D3(BJ) structures, with shared vibrational and spin–orbit terms. CCSD(T) is in a triple-zeta basis, with MP2's correction to quadruple zeta. A member may never have been made. The check that follows covers only the members that are marked as within it. A check on 9 measured activation energies (of β-hydride elimination from alkyls of B, Al and Ga, and of the decay of SiH4, Si2H6 and GeH4) missed its marks, as only 5 gave a saddle in PBE0. With ωB97M-V added for such saddles, 9 of the same cases give one, and ωB97M-V is off by a mean of 10 kJ/mol (6.3%), and most on Si2H6, whose saddle lies under its products. Its changes between like molecules are 83% off, and too few are clear for a verdict. Any complex of the two reactants isn't calculated here. Where a Lewis acid meets a base such as NH3 or H2O, the barrier from their complex can be higher by 100 kJ/mol or more."], "members": [{"member": "H2, which leaves H on the centre and gives H–OMe", "ωB97M-V": 138.7, "PBE0-D3(BJ)": 128.3, "r²SCAN-D4": 126.8, "ωB97M(2)": 137.7, "CCSD(T)": 138.3}, {"member": "SiH4, which leaves H on the centre and gives SiH3–OMe", "note": "In enthalpy the saddle lies below the separate products, so parting those takes more than this barrier. ", "ωB97M-V": 48.6, "PBE0-D3(BJ)": 44.0, "r²SCAN-D4": 45.5, "ωB97M(2)": 46.5, "CCSD(T)": 42.7}, {"member": "HF, which leaves F on the centre and gives H–OMe", "note": "The saddle lies below the separate reactants, which first bind to each other.", "ωB97M-V": -29.4, "PBE0-D3(BJ)": -29.4, "r²SCAN-D4": -42.0, "ωB97M(2)": -28.8, "CCSD(T)": -27.6}, {"member": "NH3, which leaves NH2 on the centre and gives H–OMe", "note": "In enthalpy the saddle lies below the separate products, so parting those takes more than this barrier.", "ωB97M-V": 51.1, "PBE0-D3(BJ)": 45.8, "r²SCAN-D4": 41.7, "ωB97M(2)": 51.0, "CCSD(T)": 46.5}, {"member": "H2O, which leaves OH on the centre and gives H–OMe", "note": "In enthalpy the saddle lies below the separate products, so parting those takes more than this barrier.", "ωB97M-V": 8.6, "PBE0-D3(BJ)": 6.3, "r²SCAN-D4": -3.5, "ωB97M(2)": 7.9, "CCSD(T)": 5.7}, {"member": "H2S, which leaves SH on the centre and gives H–OMe", "note": "In enthalpy the saddle lies below the separate products, so parting those takes more than this barrier.", "ωB97M-V": 31.3, "PBE0-D3(BJ)": 17.8, "r²SCAN-D4": 13.2, "ωB97M(2)": 27.0, "CCSD(T)": 25.9}], "agreement": {"margin": 4.0, "all methods": {"on_each_member's_sign": {"agree": 5, "disagree": 0, "too_close_to_tell": 1}, "on_each_pair's_order": {"agree": 14, "disagree": 0, "too_close_to_tell": 1}}, "PBE0-D3(BJ) against ωB97M-V": {"on_each_member's_sign": {"agree": 6, "disagree": 0}, "on_each_pair's_order": {"agree": 14, "disagree": 0, "too_close_to_tell": 1}, "mean_difference": -6.02, "mean_absolute_difference_as_percent_of_the_mean_size": 11.7, "mean_absolute_difference_in_changes_between_members_as_percent_of_their_mean_size": 9.4}, "r²SCAN-D4 against ωB97M-V": {"on_each_member's_sign": {"agree": 5, "disagree": 0, "too_close_to_tell": 1}, "on_each_pair's_order": {"agree": 14, "disagree": 0, "too_close_to_tell": 1}, "mean_difference": -11.2, "mean_absolute_difference_as_percent_of_the_mean_size": 21.8, "mean_absolute_difference_in_changes_between_members_as_percent_of_their_mean_size": 8.6}, "ωB97M(2) against ωB97M-V": {"on_each_member's_sign": {"agree": 6, "disagree": 0}, "on_each_pair's_order": {"agree": 14, "disagree": 0, "too_close_to_tell": 1}, "mean_difference": -1.27, "mean_absolute_difference_as_percent_of_the_mean_size": 2.9, "mean_absolute_difference_in_changes_between_members_as_percent_of_their_mean_size": 3.1}, "CCSD(T) against ωB97M-V": {"on_each_member's_sign": {"agree": 6, "disagree": 0}, "on_each_pair's_order": {"agree": 14, "disagree": 0, "too_close_to_tell": 1}, "mean_difference": -2.9, "mean_absolute_difference_as_percent_of_the_mean_size": 6.8, "mean_absolute_difference_in_changes_between_members_as_percent_of_their_mean_size": 5.6}}}]}